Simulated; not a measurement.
{"formula": "Ba3ZnIrO6", "space_group": "C2/c", "property": "orbital make-up of the electronic states", "method": {"name": "r²SCAN, with Löwdin's projections of the states", "program": "our DFT code", "known_error": "In our tests on 61 crystals, our DFT code and VASP agreed within 0.05 eV on a centre and 1 point on a share nine times in ten, but another choice of orbitals often changes a share by 10 to 60% of itself, and typically moves a centre by 0.1 eV, or by 0.3 for an early metal's d and 0.7 for a metal's p."}, "notes": ["Our DFT code projects the states on free atoms' orbitals, made orthogonal by Löwdin's method, and our own script averages over energy, so counts and shares are approximate.", "A shell's centre is the mean energy of the middle 80% of its filled states, over all its element's atoms, and its marks are the means around their 10% and 90% points. Its count includes its share of the bonds, so a formally empty shell has one too.", "What a shell has below the lowest energy that is counted, as in the 2s bands of N, O and F, is left out, so its count can be short.", "In our tests against measurement (in arXiv:1505.05245 and arXiv:2007.11150), r²SCAN put the d states of Zn and Cd 1.6 to 3.2 eV too high.", "Energies are from the valence-band top, and states are counted down to −12 eV, or −17 for Ba 5p and Zn 3d. A shell may have gaps between its marks, so its centre is a mean and needn't be a level. Weight in a distant band can pull a mark far out, and the centre too.", "The shares of the highest filled and the lowest empty state are means over any states that are degenerate with them. Those within 0.3 eV can differ, since a flatter band nearby can outweigh that state.", "The rest of the states lies in shells that aren't named, such as most elements' outer s, or in no orbital, as between the atoms. Most metals' empty p shells aren't projected on, so their neighbours' counts and shares take in part of that weight.", "The empty d shell of Ba is projected on for the shares, and not for the counts.", "The d shell of Ba is wide enough to take in part of the neighbours' states, so its weight in the filled states can be too high.", "These states are calculated without spin–orbit coupling, which would split Ba 5p and Ir 5d.", "The remaining notes are on the crystal's structure and ground state.", "The magnetic orders were compared without spin–orbit coupling, which is strong on Ir, and can change which is lowest.", "r²SCAN can choose the wrong magnetic order, or give one to a crystal that really has none."], "caution": "The crystal's structure or ground state is in some doubt; see the notes after the results.", "values": {"filled_shells": {"Ba 5p": {"electrons_per_atom": 5.8, "centre_eV": -12.39, "lower_mark_eV": -12.9, "upper_mark_eV": -11.1}, "Zn 3d": {"electrons_per_atom": 9.9, "centre_eV": -6.36, "lower_mark_eV": -6.7, "upper_mark_eV": -4.5}, "Ir 5d": {"electrons_per_atom": 6.7, "centre_eV": -3.57, "lower_mark_eV": -6.2, "upper_mark_eV": -0.5}, "O 2p": {"electrons_per_atom": 5.1, "centre_eV": -3.53, "lower_mark_eV": -6.0, "upper_mark_eV": -1.8}}, "shares_within_0.3_eV_of_the_valence_band_top_percent": {"Ir 5d": 52, "O 2p": 41, "Ba 5d": 4, "Zn 3d": 1, "the rest": 3}, "shares_within_0.3_eV_of_the_conduction_band_bottom_percent": {"Ir 5d": 58, "O 2p": 32, "Ba 5d": 5, "the rest": 3}, "shares_of_the_highest_filled_state_percent": {"Ir 5d": 53, "O 2p": 42, "Ba 5d": 3, "the rest": 3}, "shares_of_the_lowest_empty_state_percent": {"Ir 5d": 61, "O 2p": 28, "Ba 5d": 8, "the rest": 3}, "other_spins_edge_below_the_valence_band_top_eV": 0.18, "other_spins_edge_above_the_conduction_band_bottom_eV": 2.15, "top_and_bottom_have_opposite_spins": false}, "structure": {"cell": {"a": 9.39, "b": 10.051, "c": 7.258, "beta": 93.29}, "sites": [["Ba", "4e", 0, 0.1159, 0.25], ["Ba", "8f", 0.1812, 0.4338, 0.3951], ["Zn", "4e", 0, 0.7593, 0.25], ["Ir", "4c", 0.25, 0.25, 0], ["O", "8f", 0.0725, 0.3458, 0.0619], ["O", "8f", 0.1213, 0.0985, 0.9094], ["O", "8f", 0.2012, 0.3141, 0.7306]], "relaxed_in": "r²SCAN", "starting_structure": "a guess, made by putting other elements into another crystal's structure, and relaxing or resizing it with learned potentials"}, "ground_state": {"method": "r²SCAN", "program": "our DFT code", "energy_above_hull_meV_per_atom": 0, "magnetic_order": "ferromagnetic", "kind_of_order_is_decided_in_this_method": false}, "notes_on_the_results": {"notes": ["The highest energy at which Ba 5p holds most of the states is −11.87 eV, and the next band begins 4.55 eV above that.", "The remaining notes are on the crystal's structure and ground state.", "The crystal's relaxation began in space group R-3c with 22 atoms in the primitive cell, and didn't keep that symmetry.", "The magnetic order is undecided, since the lowest states are too close to rank with confidence.", "Without a U, the gap in r²SCAN of a compound with moments on an open d shell can be several times too narrow."]}, "run_times": {"this_property": ["Our DFT code, r²SCAN single point with density of states, 2 runs (22 atoms, 100 k-points, 8×8×8 k-mesh for the density of states, spin-polarised): 1.7 to 2.8 min each on 16 vCPUs (AMD EPYC).", "Of these, the runs added for the analysis of the shells (methods run: r²SCAN) used 27 vCPU-minutes.", "Of these, the runs added for the analysis of the band edges (methods run: r²SCAN) used 44 vCPU-minutes.", "A calculation may also rest on runs that weren't added for it."]}}